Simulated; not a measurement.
{"formula": "BaGeO3", "space_group": "C2/c", "property": "point defect", "of": {"defect": "interstitial Ba"}, "method": {"name": "r²SCAN supercell at one k-point, searched from several starting structures in PBEsol, relaxed in VASP, given its energies by single points in our DFT code, corrected for its size, and set against HSE06's band edges", "program": "VASP 6.6.1 for the supercells' structures, with our DFT code for their energies, our DFT code for the band edges and the permittivity, and pydefect 0.10.1 for the correction", "known_error": "This sort of defect wasn't checked systematically, but donors' levels deeper than 0.1 eV were 0.4 eV from measured ones on average, and anion vacancies' 0.6 eV; formation energies were 0.5 eV off for Schottky and Frenkel pairs, nearly all in halides, and a like calculation of neutral oxygen vacancies was 0.8 eV off. All those tests but the oxygen vacancies' had VASP's energies for the supercells, and not our DFT code's. The cells weren't relaxed again in our DFT code, which would usually change the energies only slightly."}, "notes": ["Charges from +2 to 0 were calculated, in a supercell of 90 atoms whose images lie 11.7 Å apart. There, at one mean-value k-point, away from Γ, VASP relaxed six defect structures with PBEsol, and then, with r²SCAN, the best at each charge that the defect held. A relaxation stops, often at its first step in the second functional, once it is predicted to gain under 4 meV more in the first or 8 meV in the second, and that gain is counted. One that runs out of steps may have up to 50 meV left. The size correction (after Kumagai and Oba) uses a static permittivity of 7.2 to 8.8 by axis.", "Only its likeliest places were calculated, so a lower one may have been missed. Only the nearest neighbours are listed, so longer bonds may be left out. HSE06 often makes so wide a gap too narrow, by a few tenths of an eV or, in the widest, by over 2 eV, so levels may lie further from one edge or both than is given, and one just inside the true gap may be missed. The edges' error also passes into the formation energies of charged states, and of those with a shallow or localised carrier.", "The remaining notes are on the crystal's structure and ground state.", "The gap in r²SCAN is typically 20 to 30% too narrow, by our tests."], "caution": "Some of these results are doubtful; see the notes after them.", "values": {"host_band_gap_eV": 5.42, "stable_charges": [2, 1], "further_charges_may_be_stable": true, "transition_levels": [{"charges": "+2/+1", "above_valence_band_eV": null, "below_conduction_band_eV": null}], "formation_energy_with_fermi_level_at_valence_band_top_eV": {"+2": -5.22, "+1": null}, "formation_energy_with_fermi_level_in_mid_gap_eV": 0.19, "growth_for_these_energies": {"favours_the_defect": "most", "chemical_potentials_from_elements_at_0_K_eV": {"Ba": -3.52}, "in_equilibrium_with": ["elemental Ge", "solid Ba₂GeO₄ from the Materials Project"]}, "opposite_growth": {"chemical_potentials_from_elements_at_0_K_eV": {"Ba": -5.79}, "in_equilibrium_with": ["O₂ gas at 1000 K and 1 bar", "solid BaGe₄O₉ from the Materials Project"], "adds_to_formation_energy_eV": 2.27}, "unpaired_electrons": {"+2": 0, "+1": 1}}, "structure": {"cell": {"a": 13.221, "b": 7.651, "c": 11.681, "beta": 111.69}, "sites": [["Ba", "4c", 0.25, 0.25, 0], ["Ba", "8f", 0.0869, 0.2404, 0.4993], ["Ge", "4e", 0, 0.8319, 0.25], ["Ge", "8f", 0.1243, 0.4577, 0.2468], ["O", "4e", 0, 0.3635, 0.25], ["O", "8f", 0.0479, 0.069, 0.8919], ["O", "8f", 0.1093, 0.3078, 0.7484], ["O", "8f", 0.1253, 0.409, 0.1037], ["O", "8f", 0.2212, 0.4085, 0.3885]], "relaxed_in": "r²SCAN", "starting_structure": "a calculated one from the Alexandria database"}, "ground_state": {"method": "r²SCAN", "program": "our DFT code", "energy_above_hull_meV_per_atom": 0, "magnetic_order": "none"}, "notes_on_the_results": {"notes": ["Aligned by the mean electrostatic potential, HSE06's valence-band top lies 0.79 eV below r²SCAN's, and its conduction-band bottom 0.38 eV above r²SCAN's, whose gap is 4.25 eV with the supercell's settings. Unless it is said below, a deep level stays put while those edges move, so its depth changes by that edge's shift.", "The formation energies and levels are from single points in our DFT code with r²SCAN, at the same k-point, on the structures that VASP relaxed: the perfect cell's and the defect's at a charge of +2, and also as the trapped electron distorts it. The elements' energies are our DFT code's too, as the chemical potentials are. The structures, the spins, the orbitals that decide which states count, the band masses and the relaxation that follows a capture are VASP's. So are r²SCAN's own gap and band edges above.", "It isn't known whether the defect can turn negative.", "At a charge of +2, it has 9 O at 2.78 to 3.09 Å and 3 Ge at 3.05 Å. At a charge of +1 the defect has the localised electron. 35% of its orbital is on one Ge, with 55% in all on four O nearby. The Ge's 4 bonds to O, of 1.75 to 1.82 Å, lengthen by between 0.06 and 0.22 Å. The Ge moves 0.24 Å relative to those neighbours.", "From its element at 0 K, whatever else that would form, it costs 3.52 eV less.", "The following capture's numbers are only for information, and aren't settled, since the energy of one of its two charges isn't. At a charge of +1 the defect can capture a hole from the valence-band top, which frees 4.34 eV. The atoms then move, by 4.2 amu^½ Å in mass-weighted distance, and give 2.13 eV to phonons, so the emission peaks at 2.21 eV. Of that relaxation, 0.33 eV is the correction for the cell's size, mostly for the ions' polarisation beyond it. The motion and its forces are only those within the cell. By the forces that set off that motion, the phonons' mean energy is 52 meV, and so the Huang–Rhys factor is 41. That makes the band 0.78 eV wide at half its height in the cold, and 0.90 eV at 300 K. The two states' parabolas cross 0.57 eV up, which is the classical barrier to capture without light. Any error in HSE06's gap passes into these energies.", "At a charge of +1 the electron is loosely trapped. In our tests such ones came out up to 1.1 eV deeper than in HSE06, so that charge's energy and levels aren't settled. Whether a charge more negative than +1 is stable isn't known, since that turns on an energy that this method can't give.", "These numbers aren't settled, and are only for information. With the Fermi level at the valence-band top, the formation energy came out at −0.88 eV at a charge of +1 and 4.44 eV or less at 0. A bound isn't a run's energy, but that of the next charge with a weakly bound carrier added. A localised carrier's energy is from an orbital of the distorted cell without it, and moves with its band edge from r²SCAN to HSE06. Counted from the valence-band top, the runs put the level (+2/+1) at 4.34 eV.", "O₂ is taken as no richer than at 1000 K and 1 bar, and all else is at 0 K. With the Fermi level less than 2.61 eV above the valence-band top its energy is below zero, so it would form until it had pushed the Fermi level back."]}, "run_times": {"this_property": ["Our DFT code, r²SCAN single point (30 atoms, 18 k-points): 13 s on 4 vCPUs (AMD EPYC).", "Our DFT code, HSE06 single point with band energies (30 atoms, 15 k-points, bands at 1 k-point): 3.1 min on 16 vCPUs (AMD EPYC).", "Our DFT code, r²SCAN single point with band energies (30 atoms, 42 k-points, bands at 4 k-points): 9 s on 16 vCPUs (AMD EPYC).", "Our DFT code, r²SCAN DFPT Γ-point phonons, permittivity and Born charges with their ground state (30 atoms, 18 k-points, further k-points of its own for the field's response): 1.8 min on 16 vCPUs (AMD EPYC).", "pydefect, finite-size charge corrections, 12 runs: 2 to 5 s each on 4 vCPUs (AMD EPYC), summing to 37 s.", "Our DFT code, r²SCAN single point, 3 runs (1 k-point): from 82 s (90 atoms) to 2.0 min (91 atoms, charged cell) on 4 vCPUs (Intel Xeon), summing to 5.0 min.", "Our DFT code, r²SCAN single point with band energies (30 atoms, 42 k-points, bands at 13 k-points): 52 s on 4 vCPUs (Intel Xeon).", "Its runs, timed or not, include those on the perfect crystal, and any on an element, but not those behind its hull of competing phases."]}}